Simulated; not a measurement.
{"formula": "AgBiW2O8", "space_group": "I-4", "property": "band gap", "method": {"name": "HSE06, without phonons or spin–orbit coupling, but for the values that name the coupling", "program": "dft", "known_error": "In our tests on 25 oxides of early transition metals to which it gave 2 to 4 eV, HSE06 missed the measured gap, mostly an edge of absorption, by 0.4 eV on average, and was usually too wide."}, "notes": ["HSE06's band edges were sought on its k-mesh, at points where the ground state's bands lie at or near their edges, and where its own levels pointed to a narrower gap. So a place that symmetry doesn't fix is usually taken from those bands, and is only rough.", "The change that spin–orbit coupling makes to the gap is from HSE06 made self-consistent with it.", "Coordinates of k are in the reciprocal axes of the conventional cell."], "values": {"band_gap_eV": 3.88, "gap_type": "indirect", "valence_top_at": "zone-boundary point k = (0, 0, 1)", "conduction_bottom_at": "near k = (0.49, 0.03, 0)", "least_direct_gap_eV": 4.0, "least_direct_gap_at": "near k = (0.5, 0, 0)", "band_gap_with_spin_orbit_eV": 3.22, "least_direct_gap_with_spin_orbit_eV": 3.32}, "structure": {"cell": {"a": 5.311, "c": 11.467}, "sites": [["Ag", "2a", 0, 0, 0], ["Bi", "2c", 0, 0.5, 0.25], ["W", "2b", 0, 0, 0.5], ["W", "2d", 0, 0.5, 0.75], ["O", "8g", 0.1457, 0.237, 0.4116], ["O", "8g", 0.1592, 0.7371, 0.8331]], "relaxed_in": "r²SCAN", "starting_structure": "a calculated one from the Open Quantum Materials Database"}, "ground_state": {"method": "r²SCAN", "program": "dft", "energy_above_hull_meV_per_atom": 11, "band_gap_eV": 2.76, "band_gap_with_spin_orbit_eV": 2.13, "magnetic_order": "none"}, "notes_on_the_results": {"notes": ["The remaining notes are on the crystal's structure and ground state.", "The crystal lies 11 meV per atom above another structure of this formula, one from the Materials Project in space group C2/m."]}, "run_times": {"this_property": ["HSE06 single point with band energies, 2 runs (12 atoms): 14 s (32 k-points, bands at 3 k-points) and 22 s (75 k-points, bands at 8 k-points) on 16 vCPUs (AMD EPYC).", "HSE06+SOC single point with band energies (12 atoms, 32 k-points, bands at 3 k-points): 97 s on 16 vCPUs (AMD EPYC).", "Together these used 35 vCPU-minutes."]}}